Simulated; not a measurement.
{"formula": "CaV2O6", "space_group": "C2/m", "property": "relaxed structure and ground state", "method": {"name": "BLYP", "program": "dft", "in_general": "The crystal is relaxed with density functional theory in a plane-wave PAW code, using BLYP, a GGA functional, with spin. DFT starts from a learned potential's guess (PET-MAD or PET-OMat) where that lies near the starting structure, and from the starting structure too where the guess goes far. A few collinear magnetic orders are tried wherever a moment survives, and the relaxation keeps the starting symmetry unless such an order lowers it. All this is at 0 K, for perfectly ordered crystals, without zero-point energy, spin–orbit coupling, a Hubbard U or long-range dispersion forces."}, "values": {"volume_Å3_per_atom": 16.14, "density_g_per_cm3": 2.72, "formation_energy_eV_per_atom": -2.797, "band_gap_eV": 2.64, "least_direct_gap_eV": 2.74, "magnetic_order": "none"}, "structure": {"cell": {"a": 11.006, "b": 3.676, "c": 7.286, "beta": 99.8}, "sites": [["Ca", "2a", 0, 0, 0], ["V", "4i", 0.2574, 0, 0.6791], ["O", "4i", 0.1352, 0, 0.781], ["O", "4i", 0.2355, 0, 0.3972], ["O", "4i", 0.3866, 0, 0.8445]], "relaxed_in": "BLYP", "starting_structure": "a calculated one from the Materials Project", "before_relaxation": {"space_group": "C2/m", "cell": {"a": 10.053, "b": 3.643, "c": 7.138, "beta": 104.05}, "sites": [["Ca", "2a", 0, 0, 0], ["V", "4i", 0.2327, 0, 0.6695], ["O", "4i", 0.0832, 0, 0.723], ["O", "4i", 0.2498, 0, 0.3978], ["O", "4i", 0.3567, 0, 0.8769]]}}, "notes_on_the_results": {"notes": ["Relaxed CaV₂O₆: space group C2/m, 9 atoms in the primitive cell, 16.14 Å³ per atom, 2.72 g/cm³", "Neighbours: Ca has 6 O (2 at 2.36 and 4 at 2.40 Å) [CaO₆ octahedron, angles 80 to 100°]. V has 5 O (2 at 1.64 to 1.70 and 3 at 1.93 to 2.03 Å, the nearest two 109° apart). O1 has 1 V at 1.64 Å and 1 Ca at 2.36 Å. O2 has 3 V (2 at 1.93 and 1 at 2.03 Å). O3 has 1 V at 1.70 Å and 2 Ca at 2.40 Å. The shortest V–V distance is 3.17 Å, Ca–Ca 3.68 Å and Ca–V 3.72 Å.", "DFT ends in this structure both from the starting structure and from a learned potential's guess.", "Formation energy: −2.797 eV per atom, from fcc Ca (space group Fm-3m), bcc V (space group Im-3m) and O₂ molecules.", "Magnetism: no moments survive from a start with parallel spins.", "Band gap (BLYP): 2.64 eV, indirect, from the zone-boundary point k = (0, 0, 0.5) to a point near k = (0.71, 0.44, −0.13). The least direct gap is 2.74 eV, at a point near k = (0.79, 0.46, −0.05). Here k is in the reciprocal axes of the conventional cell."]}, "run_times": {"this_calculation": ["BLYP single point, 3 runs (9 atoms): from 5 s (80 k-points, spin-polarised) to 15 s (300 k-points) on 4 vCPUs, summing to 25 s.", "BLYP relaxation, 3 runs (9 atoms): from 6 s (60 k-points, 9 steps) to 11 s (80 k-points, 8 steps) on 4 vCPUs, summing to 25 s.", "BLYP single point with band energies, 3 runs (9 atoms, 72 k-points): from 11 s (bands at 15 k-points) to 20 s (bands at 113 k-points) on 4 vCPUs (Intel Xeon), summing to 45 s.", "Together these used 6.3 vCPU-minutes."]}}